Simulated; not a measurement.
{"title": "On α-AlF₃(01-12) at its fivefold site, one Al atom takes 2 C₂H₅ in exchange for the surface's halide", "sort": "ligand exchange", "process": "A model of a step in thermal atomic layer etching. Materials and reagents are varied systematically, so this pair needn't be a known or workable etch.", "surface": "α-AlF₃(01-12) at its fivefold site. The reacting atom is one of the top Al atoms, chosen for its low coordination. It starts with 5 F as neighbours, of which no F is terminal.", "notation": "Each energy is that of its equation's right side less the left, so it's negative where energy is released. What isn't in square brackets is a gas.", "series": [{"series": "On fluorides and fluorinated surfaces, a metal atom takes 2 C₂H₅ in exchange for the surface's halide", "what_changes": "the surface", "here": "α-AlF₃(01-12) at its fivefold site"}, {"series": "On surfaces of AlF₃, a metal atom takes 2 C₂H₅ in exchange for the surface's halide", "what_changes": "the face or the site", "here": "α-AlF₃(01-12) at its fivefold site"}, {"series": "On the fivefold site of the (01-12) face of a trifluoride of corner-sharing octahedra, a metal atom takes 2 C₂H₅ in exchange for the surface's halide", "what_changes": "the compound", "here": "AlF₃"}, {"series": "On α-AlF₃(01-12) at its fivefold site, one Al atom takes 2 of an anionic ligand in exchange for the surface's halide", "what_changes": "the ligand", "here": "C₂H₅"}, {"series": "On α-AlF₃(01-12) at its fivefold site, one Al atom takes one C₂H₅ after another", "what_changes": "their number", "here": 2}], "method": {"slab": "The slab was cut from the crystal, at r²SCAN+rVV10's lattice, as a stoichiometric and nonpolar one whose ending the learned potential PET-MAD chose. Both its sides were relaxed in r²SCAN+rVV10 before its lowest atoms were held. For this record DFT relaxed all but the 56 held atoms of the slab's 192 (Al₄₈F₁₄₄), in a periodic cell of 13.87 by 13.87 Å at 88° (1.92 nm²) that is 30 Å high.", "dft": "Plane-wave PAW DFT in our DFT code, with a cutoff of 570 eV (around which the plane waves fade out), the Γ point alone, Gaussian smearing of 0.02 eV and a dipole correction. Each gas is one molecule in a box, at the same cutoff. Structures were converged on r²SCAN+rVV10's own forces, to 0.03 eV/Å unless a doubt says otherwise, by our optimiser, in which a learned potential only chooses the next point. Each energy is then a single point with a search for lower electronic states, magnetic ones included. The values in HSE06-D3(BJ), rev-vdW-DF2, RPBE and ωB97M-V are such single points on r²SCAN+rVV10's structures, and not those methods' own minima or saddles. RPBE has no dispersion term, so can put a state that dispersion binds, as it does a large adsorbed molecule, far too high.", "search": "Each changed surface was searched with the potential PET-MAD-S 1.6, learned from r²SCAN without spin, with D3(BJ) added, in 144 to 576 relaxations from random starts, short hot dynamics, ligands placed anew and hops of anions. Only forms in which every ligand is whole and bonded to the reacting atom, and no other metal atom has moved by over 1.6 Å, were counted. Those counts include a deeper search, from new starts and with more moves of anions, for the surface with 2 C₂H₅ on its Al atom and 2 F fewer and the surface without its Al atom and 3 F. The vacancy was also searched without the limit on moves. More starts were then made from these states' forms and their relatives' (with other ligands, or more or fewer, on this slab or a like one), and most were first relaxed and ranked with a second learned potential. Such a start led DFT to the given form of [the surface without its Al atom and 3 F, with its other metal atoms free to change sites]. This record's counts and times leave out that ranking, and the starts that weren't kept. Molecules' shapes and spins were searched with the learned potential OrbMol-v2. DFT relaxed the lowest one or few of each, and its own lowest is given. A lower form may exist.", "crystal": "The bulk crystal is AlF₃ in the space group R-3c, relaxed in r²SCAN+rVV10, with a 5×5×5 mesh of k-points."}, "known_errors": ["This sort missed our check against the temperatures at which chlorosilanes and TiCl₄ begin to etch fluoride powders, which tests only an order. Over 17 cases, the energy of an atom's whole removal from one flat face in r²SCAN+rVV10 put 28 of 38 like pairs (74%) in the measured order, where the mark was 75% and chance gives 50%. Those cases rest on seven slabs, and no other ligand or sort of surface was tested.", "A search with twice the effort and another seed led DFT to a form of one of the changed surfaces over 0.1 eV lower in 11 of 46 repeated cases (by up to 1.33 eV). Those repeats were made without any deeper search. On halides, slabs with 1.5 to 2.1 times the atoms changed 12 cases' energies by 0.076 eV on average (2.1% of their mean size), and by at most 0.22. VASP, on the same structures and where it found the same total moments, changed 26 cases' energies by 0.035 eV on average (1.3% of their mean size), and by at most 0.18. A finer k-mesh changed 24 cases' energies by 0.007 eV on average (0.2% of their mean size), and by at most 0.08.", "With two or more ligands on the atom, one search alone can miss a far lower form. ", "Molecules and crystals passed our check of the changes between like cases, against measured or tabulated enthalpies, which include the vibrations that these energies lack. r²SCAN+rVV10's mean errors, with their shares of the enthalpies' mean size, were 0.17 eV (5%) for 19 sublimations of halides, 0.10 eV (9%) for 13 gaseous dimers and adducts, 0.31 eV (33%) for 9 gas reactions that each exchange two to four F for Cl (half of it from InF₃ alone) and 0.33 eV (35%) for 4 reactions that form gaseous acetylacetonates. In the first two groups its values mostly lie above the enthalpies. On r²SCAN+rVV10's structures the four shares were 4, 8, 50 and 52% in HSE06-D3(BJ); 11, 10, 39 and 46% in rev-vdW-DF2; 43, 42, 41 and 53% in RPBE; 4, 5, 35 and 24% in ωB97M-V.", "Energies are electronic ones, extrapolated to no smearing, with no zero-point, thermal or entropy terms and no spin–orbit coupling. They hold for this slab and coverage, and the slab's size wasn't varied for this case.", "These are differences between minima. No barrier was calculated, nor any decomposition of the ligands, and each gas is the one written molecule, though some would condense or form larger ones."], "values": [{"quantity": "energy to take up the last ligand from its acid", "definition": "[the surface with 1 C₂H₅ on its Al atom and 1 F fewer] + C₂H₆ → [the surface with 2 C₂H₅ on its Al atom and 2 F fewer] + HF", "eV": {"r²SCAN+rVV10": 4.1, "HSE06-D3(BJ)": 3.62, "rev-vdW-DF2": 3.46, "RPBE": 2.41, "ωB97M-V": 3.88}, "agreement": "The 4 methods with dispersion agree on the sign, and span 0.64 eV, or 16% of r²SCAN+rVV10's value. RPBE, without dispersion, has the same sign as r²SCAN+rVV10."}, {"quantity": "energy for the atom to leave with its ligands", "definition": "[the surface with 2 C₂H₅ on its Al atom and 2 F fewer] → [the surface without its Al atom and 3 F] + AlF(C₂H₅)₂", "eV": {"r²SCAN+rVV10": 2.99, "HSE06-D3(BJ)": 2.82, "rev-vdW-DF2": 2.59, "RPBE": 1.69, "ωB97M-V": 2.9}, "agreement": "The 4 methods with dispersion agree on the sign, and span 0.40 eV, or 13% of r²SCAN+rVV10's value. RPBE, without dispersion, has the same sign as r²SCAN+rVV10."}, {"quantity": "energy for the atom to leave as its plain halide", "definition": "[the starting surface] → [the surface without its Al atom and 3 F] + AlF₃", "eV": {"r²SCAN+rVV10": 5.7, "HSE06-D3(BJ)": 5.23, "rev-vdW-DF2": 4.76, "RPBE": 3.24, "ωB97M-V": 5.46}, "agreement": "The 4 methods with dispersion agree on the sign, and span 0.94 eV, or 16% of r²SCAN+rVV10's value. RPBE, without dispersion, has the same sign as r²SCAN+rVV10."}, {"quantity": "energy of the whole removal from this site", "definition": "[the starting surface] + 2 C₂H₆ → [the surface without its Al atom and 3 F] + AlF(C₂H₅)₂ + 2 HF", "eV": {"r²SCAN+rVV10": 9.7, "HSE06-D3(BJ)": 8.98, "rev-vdW-DF2": 8.57, "RPBE": 7.03, "ωB97M-V": 9.34}, "agreement": "The 4 methods with dispersion agree on the sign, and span 1.13 eV, or 12% of r²SCAN+rVV10's value. RPBE, without dispersion, has the same sign as r²SCAN+rVV10."}, {"quantity": "energy of the vacancy's healing", "definition": "[the surface without its Al atom and 3 F] → [the surface without its Al atom and 3 F, with its other metal atoms free to change sites]", "eV": {"r²SCAN+rVV10": -0.71, "HSE06-D3(BJ)": -0.54, "rev-vdW-DF2": -0.72, "RPBE": -0.78, "ωB97M-V": -0.74}, "agreement": "The 4 methods with dispersion agree on the sign, and span 0.20 eV, or 28% of r²SCAN+rVV10's value. RPBE, without dispersion, has the same sign as r²SCAN+rVV10."}, {"quantity": "energy of the whole removal from the bulk crystal", "definition": "[one Al atom's share of the bulk crystal] + 2 C₂H₆ → AlF(C₂H₅)₂ + 2 HF", "eV": {"r²SCAN+rVV10": 7.44, "HSE06-D3(BJ)": 6.88, "rev-vdW-DF2": 6.64, "RPBE": 5.61, "ωB97M-V": 7.13}, "agreement": "The 4 methods with dispersion agree on the sign, and span 0.80 eV, or 11% of r²SCAN+rVV10's value. RPBE, without dispersion, has the same sign as r²SCAN+rVV10."}, {"quantity": "dimerisation energy of the product", "definition": "2 AlF(C₂H₅)₂ → (AlF(C₂H₅)₂)₂", "eV": {"r²SCAN+rVV10": -2.04, "HSE06-D3(BJ)": -1.92, "rev-vdW-DF2": -1.75, "RPBE": -1.28, "ωB97M-V": -1.96}, "agreement": "The 4 methods with dispersion agree on the sign, and span 0.29 eV, or 14% of r²SCAN+rVV10's value. RPBE, without dispersion, has the same sign as r²SCAN+rVV10."}, {"quantity": "energy to take up the last ligand from another reagent", "definition": "[the surface with 1 C₂H₅ on its Al atom and 1 F fewer] + Zn(C₂H₅)₂ → [the surface with 2 C₂H₅ on its Al atom and 2 F fewer] + ZnF(C₂H₅)", "eV": {"r²SCAN+rVV10": 2.78, "HSE06-D3(BJ)": 2.4, "rev-vdW-DF2": 2.19, "RPBE": 1.13, "ωB97M-V": 2.62}, "agreement": "The 4 methods with dispersion agree on the sign, and span 0.59 eV, or 21% of r²SCAN+rVV10's value. RPBE, without dispersion, has the same sign as r²SCAN+rVV10."}, {"quantity": "energy of the whole removal from this site by that reagent", "definition": "[the starting surface] + 2 Zn(C₂H₅)₂ → [the surface without its Al atom and 3 F] + AlF(C₂H₅)₂ + 2 ZnF(C₂H₅)", "eV": {"r²SCAN+rVV10": 7.07, "HSE06-D3(BJ)": 6.54, "rev-vdW-DF2": 6.04, "RPBE": 4.47, "ωB97M-V": 6.82}, "agreement": "The 4 methods with dispersion agree on the sign, and span 1.03 eV, or 15% of r²SCAN+rVV10's value. RPBE, without dispersion, has the same sign as r²SCAN+rVV10."}], "notes": ["In the search for the surface with 1 C₂H₅ on its Al atom and 1 F fewer, the learned potential met a form 0.60 eV below its own lowest, in which a ligand was no longer bonded to the reacting atom, and which DFT didn't calculate. That form was passed over, so the state may be metastable.", "In the search for the surface with 2 C₂H₅ on its Al atom and 2 F fewer, the learned potential met a form 1.94 eV below its own lowest, in which a ligand broke up or bonded to another atom than a metal's, and which DFT didn't calculate. That potential is unreliable where electrons pass to such a metal: it put a hydride on ZrF₄ 2.2 eV lower with its H moved to an F, which in r²SCAN+rVV10 is 2.7 eV higher.", "With 2 C₂H₅, a form with a ligand on a neighbouring atom may lie lower.", "With 2 C₂H₅, the Al atom has moved 5.1 Å from its site, and is already partly removed.", "The energies of leaving and removal are to the vacancy at the atom's own site. Adding the energy of healing gives them once its neighbours have moved."], "states": {"about": "All of these are r²SCAN+rVV10's, unless a key names another method. An atom's number is its place in the cell, and a bonded neighbour is any atom within about 1.3 times the sum of the covalent radii. A slab's gap and edges are those of the whole thin slab at its k-points, surface states and underside included, so they aren't the material's own. Where a molecule has no bound empty level, its LUMO is a state of its box. The dipole is the whole cell's, and is positive where its positive end is on top. Numbers differ from state to state. Positions are those of the reacting atom, its ligands and their bonded neighbours, or of the atoms around a vacancy, with the vacuum along +z.", "each": [{"state": "the starting surface", "formula": "Al₄₈F₁₄₄", "bonded_neighbours_Å": {"Al16": "F102 1.73, F103 1.75, F101 1.76, F100 1.76, F104 1.76"}, "bonds_that_tie_it_to_the_surface_Å": {"Al16": [1.73, 1.75, 1.76, 1.76, 1.76]}, "bader_charges_e": {"Al16": 2.66}, "gap_eV": {"r²SCAN+rVV10": 6.76, "HSE06-D3(BJ)": 8.2}, "band_edges_from_the_vacuum_eV": {"r²SCAN+rVV10": {"highest_filled": -10.18, "lowest_empty": -3.42}, "HSE06-D3(BJ)": {"highest_filled": -11.37, "lowest_empty": -3.17}}, "dipole_e_Å": 0.0, "positions_Å": "Al16 10.92 3.88 14.53; F100 12.66 4.09 14.42; F101 10.80 5.52 15.13; F102 10.51 4.20 12.88; F103 9.29 3.56 15.10; F104 11.20 2.14 14.41"}, {"state": "the surface with 1 C₂H₅ on its Al atom and 1 F fewer", "formula": "Al₄₈C₂H₅F₁₄₃", "other_starts_relaxed_by_dft_lie_higher_by_eV": [0.45, 0.63], "bonded_neighbours_Å": {"Al16": "F101 1.82, F103 1.82, F100 1.83, F104 1.92, F102 1.93, C192 1.99"}, "bonds_that_tie_it_to_the_surface_Å": {"Al16": [1.82, 1.82, 1.83, 1.92, 1.93]}, "ligands'_bonds_to_metal_atoms_Å": ["C₂H₅: C192–Al16 1.99"], "rise_from_its_starting_place_Å": 0.35, "bader_charges_e": {"Al16": 2.6, "C192": -0.6, "sum over the ligands": -0.73}, "gap_eV": {"r²SCAN+rVV10": 4.14, "HSE06-D3(BJ)": 5.06}, "dipole_e_Å": 0.51}, {"state": "the surface with 2 C₂H₅ on its Al atom and 2 F fewer", "formula": "Al₄₈C₄H₁₀F₁₄₂", "other_starts_relaxed_by_dft_lie_higher_by_eV": [0.01, 0.04, 0.07, 0.26], "bonded_neighbours_Å": {"Al16": "F101 1.82, F178 1.82, C198 1.94, C191 1.95"}, "bonds_that_tie_it_to_the_surface_Å": {"Al16": [1.82, 1.82]}, "ligands'_bonds_to_metal_atoms_Å": ["C₂H₅: C191–Al16 1.95", "C₂H₅: C198–Al16 1.94"], "rise_from_its_starting_place_Å": 3.13, "bader_charges_e": {"Al16": 2.46, "C191": -0.68, "C198": -0.7, "sum over the ligands": -1.51}, "gap_eV": {"r²SCAN+rVV10": 3.23, "HSE06-D3(BJ)": 4.08}, "band_edges_from_the_vacuum_eV": {"r²SCAN+rVV10": {"highest_filled": -6.16, "lowest_empty": -2.94}, "HSE06-D3(BJ)": {"highest_filled": -6.79, "lowest_empty": -2.71}}, "dipole_e_Å": 0.78, "positions_Å": "Al16 9.21 0.19 17.66; F101 7.91 0.12 16.39; F178 10.49 0.73 16.47; C191 9.68 -1.62 18.21; C192 8.80 -2.15 19.36; H193 10.73 -1.64 18.51; H194 9.59 -2.31 17.36; H195 7.76 -2.24 19.04; H196 8.83 -1.48 20.22; H197 9.12 -3.14 19.70; C198 8.79 1.66 18.85; C199 9.78 1.81 20.02; H200 7.77 1.52 19.25; H201 8.74 2.59 18.28; H202 9.83 0.90 20.63; H203 9.51 2.63 20.69; H204 10.79 2.01 19.66"}, {"state": "C₂H₆", "formula": "C₂H₆", "bonded_neighbours_Å": {"H1": "C2 1.09"}, "bader_charges_e": {"H1": -0.02, "C2": 0.06}}, {"state": "HF", "formula": "HF", "bonded_neighbours_Å": {"H1": "F2 0.92"}, "bader_charges_e": {"H1": 0.72, "F2": -0.72}}, {"state": "the surface without its Al atom and 3 F", "formula": "Al₄₇F₁₄₁", "other_starts_relaxed_by_dft_lie_higher_by_eV": [0.11, 0.18, 0.31], "bonded_neighbours_Å": {"F100": "Al14 1.70", "F101": "Al17 1.64", "Al35": "F176 1.64, F146 1.74, F91 1.78, F103 1.85, F141 1.87", "Al15": "F174 1.64, F98 1.77, F97 1.80, F99 1.82, F137 1.84", "Al17": "F101 1.64, F60 1.76, F114 1.81, F64 1.83, F102 1.83", "Al44": "F179 1.64, F171 1.72, F166 1.77, F167 1.85, F172 1.88", "F99": "Al43 1.78, Al15 1.82", "Al43": "F170 1.73, F168 1.75, F172 1.76, F169 1.77, F99 1.78"}, "gap_eV": {"r²SCAN+rVV10": 6.02, "HSE06-D3(BJ)": 7.42}, "dipole_e_Å": 0.46, "positions_Å": "Al15 11.12 7.30 14.75; Al17 10.87 0.34 14.80; Al35 7.53 3.87 14.70; Al43 14.56 7.33 14.50; Al44 14.53 3.80 14.86; F99 12.89 7.02 15.03; F100 10.51 4.28 12.85; F101 11.01 1.89 15.33"}, {"state": "AlF(C₂H₅)₂", "formula": "AlC₄H₁₀F", "bonded_neighbours_Å": {"Al1": "F2 1.66, C3 1.95, C10 1.95"}, "bader_charges_e": {"Al1": 2.39, "F2": -0.89, "C3": -0.71, "C10": -0.71}, "homo_lumo_gap_eV": {"r²SCAN+rVV10": 5.49, "HSE06-D3(BJ)": 6.07}, "positions_Å": "Al1 7.94 8.82 8.05; F2 7.64 7.51 7.08; C3 8.34 10.51 7.17; C4 8.61 11.69 8.12; H5 7.51 10.75 6.50; H6 9.19 10.36 6.50; H7 7.76 11.89 8.77; H8 8.83 12.61 7.57; H9 9.47 11.50 8.77; C10 7.86 8.53 9.97; C11 7.52 7.10 10.42; H12 7.14 9.24 10.40; H13 8.82 8.84 10.40; H14 8.25 6.38 10.05; H15 6.55 6.79 10.04; H16 7.50 7.01 11.51"}, {"state": "AlF₃", "formula": "AlF₃", "bonded_neighbours_Å": {"Al1": "F4 1.63, F3 1.63, F2 1.63"}, "bader_charges_e": {"Al1": 2.6, "F4": -0.87}}, {"state": "the surface without its Al atom and 3 F, with its other metal atoms free to change sites", "formula": "Al₄₇F₁₄₁", "other_starts_relaxed_by_dft_lie_higher_by_eV": [0.34, 0.46, 0.76, 0.89], "bonded_neighbours_Å": {"Al44": "F101 1.77, F100 1.78, F99 1.81, F91 1.90, F102 1.93, F142 1.97", "F102": "Al17 1.89, Al44 1.93", "F99": "Al44 1.81, Al15 1.90", "F100": "Al44 1.78, Al14 1.80", "F101": "Al44 1.77, Al35 1.84", "Al35": "F177 1.63, F175 1.81, F104 1.82, F178 1.83, F101 1.84", "Al16": "F136 1.76, F149 1.78, F105 1.80, F178 1.82, F104 1.82, F103 1.83", "Al33": "F171 1.63, F148 1.77, F147 1.80, F172 1.81, F166 1.89"}, "gap_eV": {"r²SCAN+rVV10": 6.68, "HSE06-D3(BJ)": 8.1}, "dipole_e_Å": 0.27}, {"state": "(AlF(C₂H₅)₂)₂", "formula": "Al₂C₈H₂₀F₂", "bonded_neighbours_Å": {"Al1": "F18 1.83, F2 1.83, C10 1.95, C3 1.95", "Al17": "F18 1.83, F2 1.83, C26 1.95, C19 1.95"}, "bader_charges_e": {"Al1": 2.44, "Al17": 2.44, "F18": -0.92, "C26": -0.69}}, {"state": "Zn(C₂H₅)₂", "formula": "ZnC₄H₁₀", "bonded_neighbours_Å": {"Zn1": "C2 1.93, C9 1.93"}, "bader_charges_e": {"Zn1": 0.78, "C9": -0.31}}, {"state": "ZnF(C₂H₅)", "formula": "ZnC₂H₅F", "bonded_neighbours_Å": {"Zn1": "F2 1.74, C3 1.90"}, "bader_charges_e": {"Zn1": 0.99, "F2": -0.72, "C3": -0.27}}]}, "run_times": ["r²SCAN+rVV10 relaxation in our DFT code, with the learned potential PET-MAD choosing the steps, 18 runs (188 to 204 atoms): 57 to 674 s each on 16 vCPUs (AMD EPYC, AMD EPYC 9755, Intel Xeon, Intel Xeon 6975P-C).", "r²SCAN+rVV10 single point in our DFT code, with a search for lower electronic states, 18 runs (188 to 204 atoms): 75 to 384 s each on 16 vCPUs (AMD EPYC, AMD EPYC 9755, Intel Xeon, Intel Xeon 6975P-C).", "search for low forms with the learned potential PET-MAD and D3(BJ), 6 runs (188 to 204 atoms): 2,536 to 7,490 s each on 16 vCPUs (AMD EPYC).", "search for low forms with the learned potential PET-MAD and D3(BJ), 3 runs (188 to 192 atoms): 2,976 to 3,801 s each on 32 vCPUs (AMD EPYC).", "rev-vdW-DF2 single point in our DFT code, with a search for lower electronic states, 5 runs (188 to 204 atoms): 57 to 162 s each on 16 vCPUs (AMD EPYC, AMD EPYC 9755).", "RPBE single point in our DFT code, with a search for lower electronic states, 5 runs (188 to 204 atoms): 40 to 169 s each on 16 vCPUs (AMD EPYC, AMD EPYC 9755, Intel Xeon).", "HSE06-D3(BJ) single point in our DFT code, with a search for lower electronic states, 2 runs (188 to 192 atoms): 16 to 24 s each on one H200.", "ωB97M-V single point in our DFT code, with a search for lower electronic states, 2 runs (188 to 192 atoms): 45 to 52 s each on one H200.", "HSE06-D3(BJ) single point in our DFT code, with a search for lower electronic states (198 atoms): 661 s on 16 vCPUs (Intel Xeon).", "a run of our DFT code that needed more memory (198 atoms): 626 s on 16 vCPUs (AMD EPYC).", "ωB97M-V single point in our DFT code, with a search for lower electronic states (198 atoms): 933 s on 32 vCPUs (Intel Xeon).", "HSE06-D3(BJ) single point in our DFT code, with a search for lower electronic states, 2 runs (188 to 204 atoms): 24 to 29 s each on one H100.", "ωB97M-V single point in our DFT code, with a search for lower electronic states, 2 runs (188 to 204 atoms): 46 to 58 s each on one H100.", "search for a molecule's low forms with the learned potential OrbMol-v2, 7 runs (2 to 31 atoms): 11 to 212 s each on 8 vCPUs (AMD EPYC, Intel Xeon).", "r²SCAN+rVV10 relaxation of a molecule in our DFT code, with the learned potential OrbMol-v2 choosing the steps, 7 runs (2 to 32 atoms): 12 to 97 s each on 16 vCPUs (AMD EPYC).", "r²SCAN+rVV10 single point of a molecule in our DFT code, with a search for lower electronic states, 6 runs (2 to 16 atoms): 29 to 80 s each on 8 vCPUs (AMD EPYC).", "rev-vdW-DF2 single point of a molecule in our DFT code, with a search for lower electronic states, 6 runs (2 to 16 atoms): 18 to 55 s each on 8 vCPUs (AMD EPYC).", "RPBE single point of a molecule in our DFT code, with a search for lower electronic states, 6 runs (2 to 16 atoms): 9 to 28 s each on 8 vCPUs (AMD EPYC).", "HSE06-D3(BJ) single point of a molecule in our DFT code, with a search for lower electronic states, 3 runs (2 to 8 atoms): 19 to 24 s each on 8 vCPUs (AMD EPYC).", "ωB97M-V single point of a molecule in our DFT code, with a search for lower electronic states, 3 runs (2 to 8 atoms): 63 to 66 s each on 8 vCPUs (AMD EPYC).", "HSE06-D3(BJ) single point of a molecule in our DFT code, with a search for lower electronic states, 3 runs (9 to 16 atoms): 10 to 19 s each on one H200.", "ωB97M-V single point of a molecule in our DFT code, with a search for lower electronic states, 3 runs (9 to 16 atoms): 15 to 24 s each on one H200.", "r²SCAN+rVV10 single point of a molecule in our DFT code, with a search for lower electronic states (32 atoms): 60 s on 16 vCPUs (AMD EPYC).", "rev-vdW-DF2 single point of a molecule in our DFT code, with a search for lower electronic states (32 atoms): 95 s on 16 vCPUs (Intel Xeon).", "RPBE single point of a molecule in our DFT code, with a search for lower electronic states (32 atoms): 47 s on 16 vCPUs (AMD EPYC 9755).", "HSE06-D3(BJ) single point of a molecule in our DFT code, with a search for lower electronic states (32 atoms): 167 s on 16 vCPUs (AMD EPYC 9755).", "ωB97M-V single point of a molecule in our DFT code, with a search for lower electronic states (32 atoms): 483 s on 16 vCPUs (AMD EPYC 9755).", "r²SCAN+rVV10 single point of the bulk crystal in our DFT code, with a search for lower electronic states (8 atoms): 4 s on 16 vCPUs (AMD EPYC).", "rev-vdW-DF2 single point of the bulk crystal in our DFT code, with a search for lower electronic states (8 atoms): 4 s on 16 vCPUs (AMD EPYC).", "RPBE single point of the bulk crystal in our DFT code, with a search for lower electronic states (8 atoms): 3 s on 16 vCPUs (AMD EPYC).", "HSE06-D3(BJ) single point of the bulk crystal in our DFT code, with a search for lower electronic states (8 atoms): 42 s on 16 vCPUs (AMD EPYC).", "ωB97M-V single point of the bulk crystal in our DFT code, with a search for lower electronic states (8 atoms): 23 s on one H200."]}